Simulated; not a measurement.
{"property": "binding of a point defect to a dislocation", "host": "BAs", "host_structure": "zinc-blende", "dislocation": "90° Shockley partial", "burgers_vector": "1/6⟨112⟩, 1.95 Å long", "line": "⟨110⟩", "glide_plane": "{111}", "core": "As core", "form": "glide set, with the double-period reconstruction", "defect": "interstitial Be", "series": ["Interstitials at the 90° Shockley partial (As core; double period) in BAs, by defect", "Interstitial Be at the dislocations of BAs, by dislocation"], "definition": "The defect's energy in the perfect crystal less that at its best place found at the core, each over the same cell without it, so that a positive value means attraction. The defect is defined by the atoms added and removed, and may take any shape. The main value has the Fermi level 15% of the way up each method's own gap, which is about as near to the middle as the clean cores stay neutral in both r²SCAN and HSE06, and on each side the charge that HSE06 makes stable there, among those found. The cores' own bands keep their filling.", "cell": "A periodic cell of 576 atoms, 13.5 Å long along the line, has two straight dislocations of opposite sign, joined by a ribbon of intrinsic stacking fault. Each lies 17 Å from the nearest other, and the cell was strained to cancel its mean stress, except along the line. The two cores are chemically unlike, and can carry opposite charges, which shifts each one's electrostatic potential. One dislocation takes the defect.", "method": "Plane-wave PAW DFT in our DFT code, at 0 K, with no vibrations or spin–orbit coupling. Every run has a cutoff of 330 eV (the middle of its fade, and below the program's default for many elements), with our DFT code's larger frozen core for As, and Gaussian smearing of 0.01 eV. r²SCAN relaxed the structures, at its own lattice. The values in HSE06 and a dielectric-dependent r²SCAN hybrid (10.7% exact exchange, which is 1/ε∞ in r²SCAN) are single points on those. Each supercell's energy follows our DFT code's search for lower electronic states, magnetic ones included. The reference is a perfect supercell of 576 atoms with the same length along the line. Forces are under 0.02 eV/Å, at the k-point (¼, ¼, ¼). Charged cells have Kumagai and Oba's correction, with r²SCAN's static permittivity (a mean of 9.4), and the two cells are aligned by the potential at the atoms farthest from the cores. A charge counts only where our own test finds its carriers bound to the defect, and not spread through the cell or along a core. A carrier that only a hybrid's own relaxation would trap is missed.", "search": "At the core the learned potential PET-MAD made 192 relaxations, from unlike hollows and other places and from random leaps. At each charge of the main search another learned potential relaxed 144 starts. In 192 more in all, the interstitial had changed places with a near atom. DFT relaxed 53 structures: the lowest of those, and at other charges its own lowest and some with a bond opened, and some for their likeness to the crystal's best. The perfect crystal was searched likewise, with 26 in DFT.", "known_errors": "This kind of calculation missed its small check against measurements. In Si, r²SCAN binds neutral O 44% and neutral B 90% more strongly than measured, and neutral Au 53% more weakly, though measurements average over sites. A weaker check of sites, mostly against images of nitride alloys, passed with 9 of 10: in eight cases in GaN, AlN and diamond (four from one experiment) r²SCAN puts the solute on the observed side of the core, as its size alone would, and in GaN it picks the dislocation that gathers more Al, but not the one that gathers more Mg. Binding energies in other hosts, and the charge levels, are unchecked. In 15 repeats, a cell with 1.8 times the atoms changed r²SCAN's binding by 0.025 eV (3%) on average, and by up to 0.08 eV (20%) for a charged dopant in GaAs. In 5, a longer line changed it by 0.016 eV (1%) on average. In 29 random cases, two searches from different seeds, one twice as wide and neither with exchanges of atoms, gave main values within 0.05 eV in 25. For a vacancy and an interstitial in SiC they differed by 0.6 and 0.7 eV (19 and 66%). In 6 cases the energy at some charge differed by over 0.1 eV, so the other charges and the levels are less sure. On 67 bindings in 14 semiconductors, r²SCAN in VASP differed by 0.024 eV (2%) on average, and at most by 0.18 eV (43%), for Cu in InP. That leaves out five in which VASP ended in another spin state, and those in which it gave no value. In 58 tests of r²SCAN, PBEsol and RPBE on small cells, these settings gave forces within 0.5% of those at 600 eV with the default cores.", "doubts": ["A charged defect's binding here includes the electrostatic potential of a charged line, which depends on the distance to the other core, and in a real crystal on its screening."], "charge": {"at_the_core": -2, "in_the_perfect_crystal": 2}, "binding_energy_eV": {"r²SCAN": 2.38, "HSE06": 1.48, "dielectric-dependent r²SCAN hybrid": 1.76}, "agreement": "All find attraction. They span 0.90 eV, or 48% of their mean size.", "by_charge": {"+2": {"r²SCAN at the core": "4 B + 6 As at 2.07–2.54 Å, 0.0 μB, and metastable, as freeing carriers to a band gains 1.86 eV", "r²SCAN in the perfect crystal": "4 B + 6 As at 2.07–2.47 Å, 0.0 μB"}, "+1": {"r²SCAN at the core": "4 B + 5 As at 2.08–2.51 Å, 1.0 μB, and metastable, as freeing carriers to a band gains 2.01 eV", "r²SCAN in the perfect crystal": "4 B + 6 As at 2.06–2.47 Å, 1.0 μB"}, "0": {"r²SCAN at the core": "1 B + 1 As at 1.77–2.05 Å, 0.0 μB, and metastable, as freeing carriers to a band gains 0.56 eV", "r²SCAN in the perfect crystal": "4 B + 6 As at 2.05–2.47 Å, 0.0 μB"}, "−1": {"r²SCAN at the core": "1 B + 1 As at 1.76–2.04 Å, 1.0 μB, and metastable, as freeing carriers to a band gains 0.71 eV", "r²SCAN in the perfect crystal": "4 As at 2.13–2.15 Å, 1.0 μB"}, "−2": {"r²SCAN at the core": "4 As at 2.20–2.29 Å, 0.0 μB", "r²SCAN in the perfect crystal": "4 As at 2.13–2.15 Å, 0.0 μB", "binding_eV": {"r²SCAN": 5.5, "HSE06": 5.62}}, "−3": {"r²SCAN at the core": "4 As at 2.20–2.28 Å, 1.0 μB, but not stable while the clean core is neutral, so the core itself may hold these carriers", "r²SCAN in the perfect crystal": "not calculated"}}, "charge_levels": {"about": "Transitions between the charges that count, in eV above the perfect crystal's valence edge, so with no shallow, hydrogen-like ones. HSE06 has only the charges that r²SCAN makes stable, or nearly so, in or near its gap, at the core or in the crystal. The core's are given only within the window in which the clean core stays neutral, as judged by the clean array's bands and by opening a bond to trap two carriers. Here it's narrowed by a deeper trap, which separate runs found by relaxing a guest's charged form without the guest.", "r²SCAN": {"crystal's_gap": 1.4, "in_the_perfect_crystal": {"+2/+1": 0.86, "+1/−1": 0.97, "−1/−2": 1.16}, "window": [0.11, 0.23], "at_the_core": "none found", "binding_eV_with_the_Fermi_level_at_the_window's_ends": [1.98, 2.46]}, "HSE06": {"crystal's_gap": 1.84, "in_the_perfect_crystal": {"+2/+1": 1.26, "+1/−1": 1.27, "−1/−2": 1.44}, "window": [0.13, 0.6], "at_the_core": "none found", "binding_eV_with_the_Fermi_level_at_the_window's_ends": [0.9, 2.78]}}, "by_place": {"about": "r²SCAN's binding at each unlike place that it relaxed, with the charge +2 there and in the perfect crystal. It leaves out 10 where the defect didn't hold that charge or the other dislocation changed, which may be lower.", "columns": ["x from the core's middle (Å)", "y", "the clean site's volume (% over the crystal's)", "nearest atoms", "binding (eV)"], "rows": [[4.3, 3.5, 1.9, "4 B + 6 As at 2.07–2.54 Å", -0.32], [-1.9, 3.5, 4.6, "4 B + 5 As at 2.07–2.51 Å", -0.43], [0.2, -5.0, -3.5, "4 B + 6 As at 2.02–2.49 Å", -0.53], [-0.7, -2.3, -0.2, "4 B + 5 As at 1.96–2.41 Å", -0.9]]}, "structures_in_r²SCAN": {"about": "Of the main states. Atoms are given in Å from the guest, with z along the line, and at the core y normal to {111}. The crystal's nearest neighbours are 2.07 Å apart. An interstitial's clean site is the six nearest atoms of the clean cell. A Löwdin charge depends on its basis, and suits only a comparison of the two places.", "clean_core": {"period_ang": 6.77, "in_6.77_ang_of_line": {"rings_of_3_4_5_or_7_atoms": {"5": 4, "7": 8}, "atoms_without_their_four_usual_neighbours": {"As bonded to 1 As and 3 B": 4}}, "shortest_and_longest_bonds_ang": {"B–As": [2.02, 2.24], "As–As": [2.54, 2.55]}, "least_and_greatest_bond_angle_deg": [94, 134]}, "at_the_core": {"ang_from_the_core's_middle": 3.4, "side": "away from the extra half-plane (stretched)", "clean_site's_Voronoi_volume_percent_over_the_crystal's": 4.4, "electron's_potential_energy_at_the_clean_site_over_the_far_atoms'_eV": -0.49, "nearest_atoms": "4 As at 2.20–2.29 Å", "host_atoms_that_moved_over_0.3_bonds": 4, "Lowdin_charge_e": 1.35, "moment_added_to_the_cell_muB": 0.0, "charge_correction_eV": 0.34, "atoms": ["Be 0.00 0.00 0.00", "As 1.21 -0.57 1.75", "As 1.15 -0.56 -1.80", "As 0.01 2.26 -0.02", "As -2.20 -0.61 0.02", "B 0.16 -2.88 -1.16", "B 0.10 0.09 3.39", "B 0.07 0.10 -3.44", "B -3.10 0.18 -1.68", "B -0.98 2.97 1.67", "B -3.11 0.17 1.70", "B -0.97 2.98 -1.71", "B 3.13 0.23 1.71", "B 3.13 0.20 -1.72", "As 0.48 -3.50 0.62", "B 1.99 2.99 -0.02", "B 1.62 -2.59 1.95", "B 1.45 -2.62 -2.07"]}, "in_the_perfect_crystal": {"nearest_atoms": "4 B + 6 As at 2.07–2.47 Å", "host_atoms_that_moved_over_0.3_bonds": 0, "Lowdin_charge_e": 1.6, "moment_added_to_the_cell_muB": 0.0, "charge_correction_eV": 0.37, "atoms": ["Be 0.00 0.00 0.00", "B -1.95 -0.69 0.00", "B 0.00 2.07 0.00", "B 0.98 -0.69 -1.69", "B 0.98 -0.69 1.70", "As -2.01 1.42 0.00", "As -1.00 -1.42 -1.74", "As 1.01 1.42 -1.74", "As -1.00 -1.42 1.74", "As 1.01 1.42 1.74", "As 2.02 -1.42 0.00"]}}, "run_times": ["r²SCAN relaxation of the host alone in the dipole's cell, with a search for lower electronic states, in our DFT code (576 atoms): 20 s on one H100.", "a search of a defect's sites and shapes, with the learned potential PET-MAD, 2 runs (576 atoms): 427 to 753 s each on 16 vCPUs (AMD EPYC, Intel Xeon).", "r²SCAN relaxation of the defect in the dipole's cell, with a search for lower electronic states, in our DFT code, 53 runs (577 atoms): 21 to 58 s each on one H100.", "relaxations with a learned potential, and not DFT, 18 runs (577 atoms): 9 to 39 s each on one shared H100.", "r²SCAN relaxation of the host after the guest has left, in the dipole's cell, with a search for lower electronic states, in our DFT code, 6 runs (576 atoms): 23 to 47 s each on one H100.", "HSE06 single point of the defect in the dipole's cell, with a search for lower electronic states, in our DFT code, 4 runs (577 atoms): 35 to 39 s each on one H100.", "HSE06 single point of the host alone in the dipole's cell, with a search for lower electronic states, in our DFT code (576 atoms): 34 s on one H100.", "r²SCAN relaxation of carriers that the clean core traps, in the dipole's cell, with a search for lower electronic states, in our DFT code, 2 runs (576 atoms): 22 s each on one H100.", "HSE06 single point of carriers that the clean core traps, in the dipole's cell, with a search for lower electronic states, in our DFT code (576 atoms): 34 s on one H100.", "dielectric-dependent r²SCAN hybrid single point of the defect in the dipole's cell, with a search for lower electronic states, in our DFT code (577 atoms): 45 s on one H100.", "dielectric-dependent r²SCAN hybrid single point of the host alone in the dipole's cell, with a search for lower electronic states, in our DFT code (576 atoms): 42 s on one H100.", "r²SCAN relaxation of the host alone in the perfect supercell, with a search for lower electronic states, in our DFT code (576 atoms): 20 s on one H100.", "r²SCAN relaxation of the defect in the perfect supercell, with a search for lower electronic states, in our DFT code, 26 runs (577 atoms): 22 to 67 s each on one H100.", "HSE06 single point of the defect in the perfect supercell, with a search for lower electronic states, in our DFT code, 4 runs (577 atoms): 38 to 42 s each on one H100.", "HSE06 single point of the host alone in the perfect supercell, with a search for lower electronic states, in our DFT code (576 atoms): 38 s on one H100.", "dielectric-dependent r²SCAN hybrid single point of the defect in the perfect supercell, with a search for lower electronic states, in our DFT code (577 atoms): 46 s on one H100.", "dielectric-dependent r²SCAN hybrid single point of the host alone in the perfect supercell, with a search for lower electronic states, in our DFT code (576 atoms): 47 s on one H100."]}